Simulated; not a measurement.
{"formula": "Mg3CdTe4", "space_group": "P-4m2", "property": "self-trapping of a carrier as a small polaron", "of": {"carrier": "electron"}, "method": {"name": "r²SCAN+rVV10 supercell at one k-point, searched from several distortions in PBEsol, with the carrier's self-interaction avoided by taking its energy from an orbital of the distorted, neutral cell and its forces from a run with a twentieth of it, and corrected for the cell's size", "program": "VASP 6.6.1, with our DFT code for the permittivities, and pydefect 0.10.1 for the correction", "known_error": "In 34 cases in oxides and halides, of which only three were free holes, it agreed with measurement on whether a carrier traps itself."}, "notes": ["A starting distortion around a single atom was calculated for Cd, and for no other element.", "Only a few of the crystal's bonds and sites were distorted, so a trap elsewhere isn't ruled out.", "The values leave out spin–orbit coupling.", "The remaining notes are on the crystal's structure and ground state.", "The gap in r²SCAN+rVV10 is typically 20 to 30% too narrow, by our tests.", "With spin–orbit coupling a gap in r²SCAN+rVV10 is usually too narrow, so it needn't be nearer the real one than the gap without."], "structure": {"cell": {"a": 4.571, "c": 12.894}, "sites": [["Mg", "1a", 0, 0, 0], ["Mg", "2f", 0.5, 0.5, 0.2484], ["Cd", "1d", 0, 0, 0.5], ["Te", "2g", 0, 0.5, 0.1243], ["Te", "2g", 0, 0.5, 0.6285]], "relaxed_in": "r²SCAN+rVV10", "starting_structure": "a calculated one, made by putting other elements into a structure from the Materials Project or the Crystallography Open Database and relaxing it with the learned potential PET-OMat"}, "values": {"trapping_energy_eV": 0.0}, "ground_state": {"method": "r²SCAN+rVV10", "program": "our DFT code", "energy_above_hull_meV_per_atom": 2, "magnetic_order": "none"}, "notes_on_the_results": {"notes": ["The supercell has 48 atoms, and its images lie 10.2 Å apart. In that cell, at one mean-value k-point, away from Γ, VASP relaxed one starting distortion with PBEsol, and then with r²SCAN+rVV10 the lowest that stayed localised. In r²SCAN+rVV10, at that k-point, the undistorted cell's lowest empty orbital is 54% on Te and 43% on Cd, counting only what lies within spheres about the atoms, which would miss much of it if it is s-like.", "No self-trapped electron was found. Held on a single Cd (one with 4 Te neighbours), it costs 0.59 eV more than a free electron at the conduction-band bottom, and is on the verge of spreading out. So the trapping energy is given as 0. A large polaron, wider than the cell, isn't ruled out."]}, "run_times": {"this_property": ["Our DFT code, r²SCAN single point, 2 runs (8 atoms): 7 s (32 k-points) and 13 s (128 k-points) on 4 vCPUs (Intel Xeon).", "Our DFT code, r²SCAN single point with band energies, 2 runs (8 atoms, 32 k-points): 9 s (bands at 3 k-points) and 14 s (bands at 42 k-points) on 4 vCPUs (Intel Xeon Platinum 8488C).", "Our DFT code, r²SCAN DFPT Γ-point phonons, permittivity and Born charges with their ground state (8 atoms, 72 k-points, further k-points of its own for the field's response): 49 s on 16 vCPUs (AMD EPYC).", "pydefect, finite-size charge corrections, 2 runs: 2 to 3 s each on 4 vCPUs (AMD EPYC)."]}}